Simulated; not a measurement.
{"material": "amorphous Sc₀.₈Zn₀.₂O₁.₄ on GaN", "family": "amorphous insulators on GaN and silicon carbide", "design": {"channel": "GaN", "host": "Sc", "guest": "Zn", "share": 0.2, "nitrogen": 0}, "what": "one cell of amorphous Sc₀.₈Zn₀.₂O₁.₄", "formula": "Sc36Zn9O63", "method": "Quenched from the melt with the learned potential PET-MAD, which also gave the vibrations, and relaxed with its cell in r²SCAN (our DFT code). The gap with vibrations is from one snapshot, so its difference from the gap at rest is noisy. A gap is at Γ. It passes over one filled level for every 20 anions, and up to as many empty ones that are spread over fewer than ten atoms. Our DFT code is version 0.2.0, and VASP is version 6.6.1, in our patched build r10. PET-MAD gives forces in two ways, as the gradient of its energy and by a quicker direct prediction, which needn't agree with it. This cell was quenched with the gradient, and the glasses in the method's own check against measurements with the direct forces. The optical permittivity is from r²SCAN in VASP.", "check_against_measurements": {"summary": "Barriers for holes were compared with 18 photoemission values from three groups, mostly of simple oxides on GaN. A change of insulator within one group's values was 0.63 eV off, against 1.03 eV for predicting no change, but among the metal oxides alone it was hardly better than predicting no change. Barriers for electrons failed the same check (1.6 eV off, no better than no change), and oxynitrides, the interface's own dipole and the other properties are unchecked.", "properties": {"barrier for holes": {"bar": "missed, with an error in a change of 0.63 eV, where 0.5 was allowed and predicting no change gives 1.03", "least_change_taken_as_resolved": "0.65 eV"}}, "failed": {"barrier for electrons": "an error in a change of 1.63 eV, against a bar of 0.50 and 1.60 for predicting no change"}}, "known_limit": "Against 12 measured cases on GaN and SiC, ten of this method's conduction edges were within about 0.8 eV, as often high as low. MgO's was about 3 eV too low, and that of an oxide of Al and Ti 1.5 eV too high. So a change in the barrier for electrons between insulators was no better than predicting none.", "caveats": ["By our own rule, a cell is partly crystallised if its cations' strongest Bragg peak is over half a perfect crystal's. Glassy ones have 0.15 to 0.4 of it, and some lie between.", "The hybrid's gaps of these glasses can miss those of real films by about 2 eV either way. Silica's is 9.9 eV against a measured 8.9 (Afanas'ev and Stesmans, 2000), and MgO's barriers on GaN are 2.3 eV for holes and 0.1 for electrons, against a measured 1.2 and 2.8 (Supardan and colleagues, 2019)."], "quench_ps": 13.8, "partly_crystallised": false, "density_g_cm3": 3.982, "optical_permittivity_zz": 4.131, "gap_ev": {"r2scan": 4.172, "hse06": 5.28, "dielectric_dependent_pbe0": 5.951, "dielectric_dependent_pbe0_with_vibrations": 5.637}, "cations": {"Sc": {"anions_around": 5.861, "median_bond_angstrom": 2.113}, "Zn": {"anions_around": 4.0, "median_bond_angstrom": 1.967}}, "largest_force_left_ev_angstrom": 0.047, "structure_from_learned_potential": {"lattice_angstrom": [[11.006, 0.0, 0.0], [0.0, 11.006, 0.0], [0.0, 0.0, 11.006]], "sites_fractional": [["O", 0.263, 0.444, 0.2532], ["O", 0.7495, 0.655, 0.0939], ["Sc", 0.75, 0.4673, 0.4886], ["O", 0.5631, 0.4565, 0.4749], ["O", 0.2794, 0.8284, 0.2861], ["Zn", 0.6887, 0.1435, 0.3332], ["O", 0.2351, 0.6366, 0.1065], ["Zn", 0.4096, 0.9346, 0.9537], ["O", 0.7385, 0.9026, 0.2077], ["Sc", 0.2775, 0.2521, 0.3103], ["O", 0.1915, 0.7929, 0.5834], ["Sc", 0.7716, 0.4449, 0.8436], ["O", 0.3638, 0.5894, 0.4646], ["Zn", 0.8961, 0.9955, 0.5127], ["O", 0.9116, 0.4459, 0.3798], ["Zn", 0.21, 0.625, 0.5402], ["O", 0.6358, 0.3212, 0.7851], ["Zn", 0.7358, 0.2716, 0.088], ["Sc", 0.8284, 0.5371, 0.2174], ["O", 0.3842, 0.9136, 0.5142], ["O", 0.164, 0.6012, 0.8348], ["O", 0.1754, 0.2252, 0.7596], ["Sc", 0.2969, 0.9122, 0.6831], ["Sc", 0.8361, 0.7389, 0.9544], ["Sc", 0.2337, 0.205, 0.949], ["Sc", 0.5346, 0.65, 0.5295], ["O", 0.1857, 0.047, 0.5941], ["O", 0.0939, 0.2811, 0.3329], ["Sc", 0.5718, 0.6351, 0.051], ["O", 0.247, 0.8837, 0.0135], ["Sc", 0.3365, 0.4622, 0.0808], ["Sc", 0.7825, 0.2298, 0.6481], ["Sc", 0.7784, 0.778, 0.63], ["Sc", 0.325, 0.6434, 0.2916], ["Sc", 0.5422, 0.1584, 0.8108], ["O", 0.7332, 0.8031, 0.8109], ["O", 0.3831, 0.8177, 0.8145], ["O", 0.8811, 0.1542, 0.7941], ["O", 0.7071, 0.5863, 0.3429], ["Sc", 0.4651, 0.1897, 0.1033], ["O", 0.5311, 0.7651, 0.3597], ["O", 0.4707, 0.5643, 0.1901], ["Sc", 0.553, 0.9847, 0.5738], ["Sc", 0.7132, 0.7689, 0.3277], ["O", 0.3239, 0.2863, 0.4818], ["O", 0.0178, 0.4049, 0.8252], ["O", 0.5811, 0.8119, 0.6315], ["Sc", 0.3003, 0.192, 0.6267], ["Sc", 0.4475, 0.9264, 0.3361], ["O", 0.7458, 0.2719, 0.4681], ["Sc", 0.2023, 0.9315, 0.4423], ["O", 0.6722, 0.0823, 0.6803], ["O", 0.9086, 0.9325, 0.6837], ["Sc", 0.4929, 0.4526, 0.829], ["O", 0.8328, 0.414, 0.659], ["O", 0.024, 0.7332, 0.0007], ["O", 0.7088, 0.3992, 0.2023], ["O", 0.638, 0.5625, 0.8896], ["Sc", 0.2516, 0.987, 0.1687], ["Sc", 0.0877, 0.4615, 0.3026], ["O", 0.8926, 0.5938, 0.8511], ["Zn", 0.4046, 0.426, 0.5462], ["O", 0.0219, 0.9142, 0.4137], ["O", 0.7763, 0.8692, 0.4684], ["Zn", 0.9914, 0.7323, 0.4324], ["O", 0.4568, 0.2923, 0.251], ["Sc", 0.9141, 0.9418, 0.2579], ["Sc", 0.9308, 0.2508, 0.4043], ["O", 0.7132, 0.6199, 0.5836], ["O", 0.1301, 0.9241, 0.7965], ["O", 0.8399, 0.3524, 0.9849], ["O", 0.4805, 0.5918, 0.6979], ["O", 0.1346, 0.4861, 0.6115], ["Sc", 0.9739, 0.5275, 0.6869], ["O", 0.4604, 0.3421, 0.9911], ["Sc", 0.0811, 0.7221, 0.1779], ["Sc", 0.1991, 0.4191, 0.7719], ["O", 0.6388, 0.0522, 0.9201], ["Sc", 0.0472, 0.0888, 0.7199], ["O", 0.911, 0.7378, 0.2736], ["Sc", 0.6314, 0.9643, 0.0824], ["O", 0.4281, 0.0731, 0.6861], ["O", 0.5718, 0.0399, 0.4055], ["O", 0.3969, 0.1117, 0.9261], ["O", 0.454, 0.9895, 0.1498], ["Sc", 0.5502, 0.7313, 0.7974], ["O", 0.3727, 0.3576, 0.7192], ["O", 0.9445, 0.1601, 0.5653], ["Sc", 0.2707, 0.7091, 0.9352], ["O", 0.6461, 0.1445, 0.1509], ["O", 0.0678, 0.925, 0.1622], ["O", 0.2802, 0.0593, 0.3371], ["O", 0.8717, 0.9245, 0.9698], ["Zn", 0.9657, 0.2527, 0.9146], ["O", 0.0746, 0.1166, 0.9524], ["O", 0.2047, 0.3896, 0.9684], ["Sc", 0.785, 0.9935, 0.8214], ["O", 0.9526, 0.6919, 0.5997], ["O", 0.8655, 0.1084, 0.3122], ["Sc", 0.0455, 0.5344, 0.9617], ["O", 0.5509, 0.8069, 0.9965], ["O", 0.1328, 0.6381, 0.3563], ["O", 0.0071, 0.53, 0.1497], ["Sc", 0.0591, 0.9284, 0.972], ["O", 0.4099, 0.5846, 0.9459], ["Zn", 0.0474, 0.812, 0.6895], ["Sc", 0.5581, 0.4369, 0.2917], ["O", 0.2738, 0.1735, 0.1266]]}, "structure_after_r2scan": {"lattice_angstrom": [[11.157, -0.019, 0.057], [-0.019, 10.735, 0.099], [0.057, 0.099, 11.194]], "sites_fractional": [["O", 0.2586, 0.445, 0.2521], ["O", 0.7534, 0.6421, 0.0802], ["Sc", 0.7483, 0.4725, 0.479], ["O", 0.564, 0.4619, 0.4744], ["O", 0.2827, 0.8261, 0.292], ["Zn", 0.6914, 0.1391, 0.3308], ["O", 0.2335, 0.6391, 0.1078], ["Zn", 0.4114, 0.9338, 0.9616], ["O", 0.7382, 0.8932, 0.2128], ["Sc", 0.2782, 0.2512, 0.3126], ["O", 0.1907, 0.7907, 0.5895], ["Sc", 0.7663, 0.4451, 0.8455], ["O", 0.3625, 0.5921, 0.4645], ["Zn", 0.9106, 0.9996, 0.5145], ["O", 0.9084, 0.4451, 0.3733], ["Zn", 0.2089, 0.622, 0.5372], ["O", 0.6326, 0.3225, 0.79], ["Zn", 0.7385, 0.2608, 0.0863], ["Sc", 0.8256, 0.525, 0.2056], ["O", 0.3854, 0.9105, 0.5191], ["O", 0.1662, 0.604, 0.8385], ["O", 0.18, 0.2225, 0.7644], ["Sc", 0.2962, 0.912, 0.6868], ["Sc", 0.8373, 0.7362, 0.948], ["Sc", 0.2337, 0.2018, 0.9529], ["Sc", 0.5274, 0.663, 0.53], ["O", 0.1875, 0.0494, 0.5954], ["O", 0.0941, 0.2763, 0.3371], ["Sc", 0.5735, 0.6315, 0.051], ["O", 0.2453, 0.8888, 0.0146], ["Sc", 0.3375, 0.4593, 0.082], ["Sc", 0.7835, 0.2325, 0.6459], ["Sc", 0.7788, 0.7908, 0.6237], ["Sc", 0.3188, 0.6365, 0.2895], ["Sc", 0.5431, 0.1551, 0.8137], ["O", 0.7357, 0.8031, 0.8062], ["O", 0.3847, 0.8219, 0.8187], ["O", 0.8833, 0.1587, 0.7911], ["O", 0.7007, 0.5752, 0.3202], ["Sc", 0.4634, 0.1861, 0.1048], ["O", 0.5381, 0.7704, 0.3681], ["O", 0.4681, 0.565, 0.1895], ["Sc", 0.5496, 0.9938, 0.5742], ["Sc", 0.7173, 0.76, 0.3462], ["O", 0.3257, 0.2882, 0.4804], ["O", 0.0204, 0.4013, 0.8245], ["O", 0.5859, 0.8199, 0.6342], ["Sc", 0.3009, 0.1966, 0.6291], ["Sc", 0.448, 0.9293, 0.3387], ["O", 0.7477, 0.2728, 0.4708], ["Sc", 0.2058, 0.93, 0.4482], ["O", 0.6714, 0.0839, 0.6834], ["O", 0.9115, 0.9346, 0.6834], ["Sc", 0.4916, 0.4535, 0.8304], ["O", 0.8213, 0.4258, 0.6579], ["O", 0.0214, 0.7295, 0.0006], ["O", 0.7064, 0.3823, 0.2038], ["O", 0.6356, 0.5643, 0.8874], ["Sc", 0.2483, 0.9793, 0.1741], ["Sc", 0.0842, 0.4577, 0.2996], ["O", 0.8941, 0.5912, 0.8479], ["Zn", 0.4089, 0.4271, 0.5459], ["O", 0.0281, 0.9135, 0.4131], ["O", 0.7851, 0.8877, 0.4646], ["Zn", 0.993, 0.7269, 0.4339], ["O", 0.4502, 0.2963, 0.2444], ["Sc", 0.9108, 0.9368, 0.2648], ["Sc", 0.9282, 0.2505, 0.4017], ["O", 0.7152, 0.6507, 0.5308], ["O", 0.1271, 0.9243, 0.7982], ["O", 0.8385, 0.352, 0.986], ["O", 0.4912, 0.5968, 0.6993], ["O", 0.1326, 0.4845, 0.6162], ["Sc", 0.972, 0.5245, 0.6884], ["O", 0.458, 0.3432, 0.9914], ["Sc", 0.0731, 0.7162, 0.1748], ["Sc", 0.1997, 0.421, 0.7741], ["O", 0.6421, 0.0512, 0.9235], ["Sc", 0.0492, 0.0918, 0.7189], ["O", 0.9095, 0.7313, 0.28], ["Sc", 0.6341, 0.958, 0.0873], ["O", 0.4266, 0.0758, 0.6882], ["O", 0.5651, 0.051, 0.4067], ["O", 0.3995, 0.1125, 0.9284], ["O", 0.4537, 0.9831, 0.1517], ["Sc", 0.553, 0.7375, 0.7996], ["O", 0.3719, 0.3644, 0.7171], ["O", 0.9475, 0.1673, 0.5657], ["Sc", 0.2721, 0.7104, 0.9381], ["O", 0.6418, 0.1377, 0.1519], ["O", 0.0638, 0.9171, 0.164], ["O", 0.2844, 0.0573, 0.3387], ["O", 0.8729, 0.9248, 0.965], ["Zn", 0.9633, 0.2508, 0.9164], ["O", 0.072, 0.1188, 0.9589], ["O", 0.2057, 0.3904, 0.9686], ["Sc", 0.7853, 0.9958, 0.8222], ["O", 0.9486, 0.6922, 0.6005], ["O", 0.8639, 0.1124, 0.3041], ["Sc", 0.0455, 0.5316, 0.9602], ["O", 0.5545, 0.8063, 0.9955], ["O", 0.1306, 0.634, 0.3572], ["O", 0.0071, 0.5244, 0.1465], ["Sc", 0.0576, 0.9289, 0.9743], ["O", 0.411, 0.5864, 0.9484], ["Zn", 0.047, 0.8103, 0.6908], ["Sc", 0.5595, 0.437, 0.2917], ["O", 0.2735, 0.17, 0.1282]]}, "run_times": ["r²SCAN and HSE06 on the channel's crystal in our DFT code (4 atoms): 11 s on 16 vCPUs (Intel Xeon).", "melt and quench of the insulator on the channel with PET-MAD, 10 runs (297 atoms): 1,403 to 1,915 s each on 16 vCPUs (AMD EPYC).", "r²SCAN relaxation of the stack in our DFT code, 10 runs (387 atoms): 379 to 889 s each on 16 vCPUs (Intel Xeon).", "melt, quench and vibrations of the glass with PET-MAD, on its energy's gradient, 6 runs (108 atoms): 2,308 to 2,573 s each on 4 vCPUs (Intel Xeon).", "r²SCAN relaxation of the glass in our DFT code, 6 runs (108 atoms): 99 to 615 s each on 16 vCPUs (AMD EPYC, Intel Xeon).", "levels of the glass in our DFT code, once with HSE06 and twice with dielectric-dependent PBE0, 6 runs (108 atoms): 264 to 741 s each on 16 vCPUs (AMD EPYC, Intel Xeon)."]}